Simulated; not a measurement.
{"formula": "KSbIF3", "space_group": "P-1", "property": "electric field gradients and quadrupole couplings", "method": {"name": "r²SCAN", "program": "dft", "known_error": "In our tests on 74 crystals, 83 quadrupole couplings of various elements lay typically 10% from the measured ones, and within 25% four times in five, though small ones can be far off."}, "notes": ["The gradients are for atoms at rest. Vzz is the tensor's principal value of largest size. A coupling is the size of eQVzz/h, for the isotope's tabulated quadrupole moment Q (Stone, IAEA, INDC(NDS)-0833, 2021). A site's number counts its element's sites in the structure's order.", "Spin–orbit coupling is left out, which can move the gradients at and beside Sb and I. In our tests it moved some heavy elements' by next to nothing, and Bi's in Bi₂Se₃ by over half.", "The remaining notes are on the crystal's structure and ground state.", "The gap of a halide in r²SCAN is typically 25 to 35% too narrow, by our tests.", "With spin–orbit coupling a gap in r²SCAN is usually too narrow, so it needn't be nearer the real one than the gap without."], "values": {"sites": {"K": {"Vzz_1e21_V_per_m2": -1.11, "asymmetry": 0.7, "isotope": "39K", "quadrupole_coupling_size_MHz": 1.62, "highest_NQR_line_MHz": 0.873}, "Sb": {"Vzz_1e21_V_per_m2": -28.5, "asymmetry": 0.35, "isotope": "121Sb", "quadrupole_coupling_size_MHz": 374, "highest_NQR_line_MHz": 110}, "I": {"Vzz_1e21_V_per_m2": -13.5, "asymmetry": 0.57, "Vzz_axis": "at 86° to its shortest bond (to Sb)", "isotope": "127I", "quadrupole_coupling_size_MHz": 225, "highest_NQR_line_MHz": 64.0}, "F1": {"Vzz_1e21_V_per_m2": 11.9, "asymmetry": 0.12}, "F2": {"Vzz_1e21_V_per_m2": 11.3, "asymmetry": 0.06}, "F3": {"Vzz_1e21_V_per_m2": 11.1, "asymmetry": 0.12}}}, "structure": {"cell": {"a": 4.441, "b": 7.738, "c": 9.194, "alpha": 109.52, "beta": 101, "gamma": 105.24}, "sites": [["K", "2i", 0.0221, 0.188, 0.3733], ["Sb", "2i", 0.2925, 0.6739, 0.2175], ["I", "2i", 0.4357, 0.2683, 0.0856], ["F", "2i", 0.2264, 0.2353, 0.6865], ["F", "2i", 0.2914, 0.6367, 0.4204], ["F", "2i", 0.3895, 0.9589, 0.3247]], "relaxed_in": "r²SCAN", "starting_structure": "a calculated one from the Alexandria database"}, "ground_state": {"method": "r²SCAN", "program": "dft", "energy_above_hull_meV_per_atom": 0, "magnetic_order": "none"}, "notes_on_the_results": {"notes": ["By Löwdin's projections, I's p orbital along the axis of Vzz holds 1.90 electrons, and the two across it 1.79 each on average. These counts move charge from anions to cations, so they compare only between sites with like neighbours, and to about 0.03 electron. In our tests an imbalance of under 0.2 electron followed the gradient poorly."]}, "run_times": {"this_property": ["r²SCAN single point with electric field gradients (12 atoms, 168 k-points): 12 s on 16 vCPUs (Intel Xeon).", "r²SCAN single point (12 atoms, 168 k-points): 21 s on 16 vCPUs (Intel Xeon).", "Together these used 8.8 vCPU-minutes."]}}